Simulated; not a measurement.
{"fragment": "cyclo[C(C(C)(CH2))CHCC(C)CHCH]", "formula": "C10H5", "face": "Ru(10-11)", "about": "Part of a network of reactions for the thermal atomic layer deposition of Ru on itself. The slab was cut from the crystal at rev-vdW-DF2's lattice (a = 2.711, c = 4.276 Å), and is 6.5 Å thick, with its lowest 50% of atoms held. In rev-vdW-DF2 its surface energy is 10% above that of the lowest face that was tried, (0001). In rev-vdW-DF2's tests of this slab with Cl, CO and an adatom, a finer k-mesh than the energies' moved an energy of adsorption by up to 0.02 eV (1.0%), a wider cell (where the site was the same) by 0.008 eV (0.4%), and more held layers by 0.09 eV (4.8%), where the percentages are of those energies' mean size.", "method": "Plane-wave PAW DFT. rev-vdW-DF2 made the structures and vibrations, from starts that learned potentials proposed, and r²SCAN+rVV10, optB88-vdW and RPBE are single points on those structures. optB88-vdW is close kin to rev-vdW-DF2, so their agreement shows little, and RPBE has no dispersion, so it binds large fragments too weakly. A star marks what is adsorbed. Each fragment is alone in its cell on a clean face, where a film that grows is crowded and rough. Energies are electronic, with no zero-point energy unless they say so. The slab is Ru96, with its lowest 48 atoms held, in a cell of 1.59 nm² by 22.5 Å, with a dipole correction. Its k-mesh is 2×2 shifted for structures and 2×2 shifted for energies, which are extrapolated from a Gaussian smearing of 0.2 eV. Each energy had a search for lower electronic states. rev-vdW-DF2's also tested for a magnet, and the other methods have spin only where it found one. Free molecules and solids were relaxed in rev-vdW-DF2 too, in cells and meshes of their own, and each method has one cutoff for them and the slab. Atoms count as bonded within 1.22 times the sum of their covalent radii plus 0.1 Å, and hollows of different stacking aren't told apart. Wavenumbers are with the slab held still, so by the reduced mass the stretch of a bond to one of its atoms is too low, by up to about half where that atom is much the lighter.", "search": "The learned potential PET-MAD relaxed 112 starts, which were made by docking it at random sites. It then tried 96 changes to the lowest. Another learned potential relaxed 144 more starts. DFT relaxed 4 of the proposed structures.", "known_errors": ["Against 9 binding energies of H, O and small molecules on Ru, Rh and Ir, derived from measurements, the mean absolute error was 0.33 eV (29% of the mean size) in rev-vdW-DF2, 0.49 (43%) in r²SCAN+rVV10, 0.33 (29%) in optB88-vdW and 0.29 (25%) in RPBE. In rev-vdW-DF2, all of them were too strong. RPBE's error is mostly that of NH₃ and two alkanes, which it binds too weakly or not at all. In rev-vdW-DF2, 7 differences between them of over 0.2 eV (0.61 on average) were 25% off, and 100% had the right sign. So rev-vdW-DF2 missed our pass mark (0.2 eV and 25%, with differences under 50% off and 85% right in sign). Trends between faces are barely tested. No measured case had a halogen, a precursor or a large ligand, or was on Mo or a compound.", "A random 75 early fragments were searched again, about three times as hard and from another seed. In rev-vdW-DF2 that found a state over 0.1 eV lower (3% of a mean formation energy) in 6 of them, by at most 0.8 eV. The larger ones among them had had about 50 to 65 starts on PET-MAD, where later ones have 112."], "first_starts_that_became_something_else_on_PET-MAD": {"[C][C]1[C][CH][C]([C]2[C][CH2]2)[CH][CH]1*": 3, "cyclo[C(C)CCHC(CCCH2)CHCH]*": 2, "cyclo[C(C(C)(CH2))CHCCCCHCH]*": 2, "cyclo[C(C(C)(CH2))CCHC(C)CCH]* + H*": 2, "others": 11}, "formation_energy_eV": {"reaction": "10 CH4(g) → cyclo[C(C(C)(CH2))CHCC(C)CHCH]* + 17.5 H2(g)", "rev-vdW-DF2": 9.22, "r²SCAN+rVV10": 10.36, "optB88-vdW": 9.61, "RPBE": 13.02, "range": "3.80 eV, 36% of their mean size (1.14 eV without RPBE)", "signs": "agree"}, "in_rev-vdW-DF2": {"bonded": "C to 3 Ru (×2); C to 1 Ru (×6); C to 2 Ru (×2)", "bonds_to_the_slab_Å": {"C1–Ru(s)": [1.97, 2.03, 2.14], "C2–Ru(s)": [2.13], "C3–Ru(s)": [2.08, 2.18], "C4–Ru(s)": [2.23], "C6–Ru(s)": [2.16], "C7–Ru(s)": [2.37, 2.52], "C8–Ru(s)": [1.94, 2.03, 2.34], "C9–Ru(s)": [2.21], "C12–Ru(s)": [2.36], "C14–Ru(s)": [2.32]}, "own_bonds_Å": {"C1–C2": 1.45, "C2–C3": 1.46, "C3–C4": 1.47, "C4–C6": 1.5, "C6–C7": 1.46, "C7–C8": 1.44, "C7–C9": 1.45, "C6–C12": 1.46, "C2–C14": 1.49, "C12–C14": 1.42}, "bader_charge_e": -1.69, "bader_charges_e": {"C1": -0.48, "C2": -0.06, "C3": -0.27, "C4": -0.12, "C6": -0.1, "C7": -0.06, "C8": -0.48, "C9": -0.17, "C12": -0.1, "C14": -0.1}, "work_function_eV": {"clean": 5.2, "with_it": 4.69}, "d_band_centre_of_the_bonded_atoms_when_clean_eV": -1.37, "largest_move_of_a_slab_atom_Å": 0.2, "wavenumbers_cm-1": "130 181 234 248 301 318 339 364 385 421 439 483 502 518 560 578 604 617 631 635 707 741 764 809 824 890 907 987 1008 1049 1099 1185 1193 1204 1236 1273 1301 1348 1401 1418 2866 2968 3045 3067 3076", "poses_and_their_eV_above_it_on_the_structures_mesh": [["C to 3 Ru (×2); C to 1 Ru (×6); C to 2 Ru (×2)", 0.0], ["C to 3 Ru (×2); C to 1 Ru (×7); C to 2 Ru", 0.03], ["C to 4 Ru (×2); C to 1 Ru (×6); C to 2 Ru", 0.06]], "structure_Å": "C1 0.00 0.00 1.13; C2 -1.08 -0.72 1.78; C3 -2.46 -0.34 1.49; C4 -3.53 -1.31 1.77; H5 -4.27 -1.01 2.54; C6 -3.11 -2.75 1.83; C7 -4.26 -3.65 1.73; C8 -5.34 -3.00 1.04; C9 -4.33 -5.07 1.99; H10 -5.26 -5.44 2.41; H11 -3.44 -5.55 2.41; C12 -1.74 -3.11 2.19; H13 -1.56 -4.05 2.73; C14 -0.74 -2.11 2.20; H15 0.18 -2.26 2.77; Ru(s) -1.36 -0.78 -0.33; Ru(s) 0.41 1.38 -0.22; Ru(s) 1.30 -1.13 0.04; Ru(s) -3.33 0.97 0.14; Ru(s) -5.08 -1.18 0.17; Ru(s) -3.07 -2.83 -0.33; Ru(s) -4.81 -4.93 -0.17; Ru(s) -6.98 -3.28 0.04; Ru(s) -0.49 -3.25 0.20"}, "run_times": ["a search for a fragment's poses with the learned potential PET-MAD (111 atoms): 738 s on 16 vCPUs (AMD EPYC).", "relaxations with a learned potential, and not DFT (111 atoms): 27 s on one shared H100.", "rev-vdW-DF2 relaxation of a slab, 5 runs (96 to 111 atoms): 107 to 287 s each on 16 vCPUs (AMD EPYC, Intel Xeon).", "rev-vdW-DF2 single point on a slab, with a search for lower electronic states, 4 runs (96 to 111 atoms): 80 to 933 s each on 16 vCPUs (AMD EPYC, Intel Xeon).", "r²SCAN+rVV10 single point on a slab, with a search for lower electronic states, 2 runs (96 to 111 atoms): 357 to 495 s each on 16 vCPUs (Intel Xeon).", "optB88-vdW single point on a slab, with a search for lower electronic states, 2 runs (96 to 111 atoms): 49 to 167 s each on 16 vCPUs (AMD EPYC, Intel Xeon).", "RPBE single point on a slab, with a search for lower electronic states, 2 runs (96 to 111 atoms): 49 to 88 s each on 16 vCPUs (AMD EPYC, Intel Xeon).", "rev-vdW-DF2 force constants of an adsorbate by finite differences in the DFT code, 3 runs (111 atoms): 990 to 2,997 s each on 16 vCPUs (AMD EPYC, Intel Xeon)."]}